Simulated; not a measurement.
{"series": "SiHOH* → SiOH* + H*, on the clean faces of conductors", "what_changes": "the face", "about": "These values are gathered from the members' own records, and the series may have further members that aren't given here. A pair of members is compared in the methods that have both. The methods disagree on it if two put it in opposite orders, each by more than any stated margin, and it's otherwise too close to tell if one is within that margin. Signs are counted likewise. A percentage is null where the mean size is within the margin. Agreement between methods doesn't show that they're right.", "quantities": [{"quantity": "the reaction's energy, in eV", "methods_and_checks": ["Plane-wave PAW DFT. rev-vdW-DF2 made the structures and vibrations, from starts that learned potentials proposed, and r²SCAN+rVV10, optB88-vdW and RPBE are single points on those structures. optB88-vdW is close kin to rev-vdW-DF2, so their agreement shows little, and RPBE has no dispersion, so it binds large fragments too weakly. A star marks what is adsorbed. Each fragment is alone in its cell on a clean face, where a film that grows is crowded and rough. Energies are electronic, with no zero-point energy unless they say so. Against 9 binding energies of H, O and small molecules on Ru, Rh and Ir, derived from measurements, the mean absolute error was 0.33 eV (29% of the mean size) in rev-vdW-DF2, 0.49 (43%) in r²SCAN+rVV10, 0.33 (29%) in optB88-vdW and 0.29 (25%) in RPBE. In rev-vdW-DF2, all of them were too strong. RPBE's error is mostly that of NH₃ and two alkanes, which it binds too weakly or not at all. In rev-vdW-DF2, 7 differences between them of over 0.2 eV (0.61 on average) were 25% off, and 100% had the right sign. So rev-vdW-DF2 missed our pass mark (0.2 eV and 25%, with differences under 50% off and 85% right in sign). Trends between faces are barely tested. No measured case had a halogen, a precursor or a large ligand, or was on Mo or a compound."], "members": [{"member": "CsCl-type RuSi(110)", "rev-vdW-DF2": -0.07, "r²SCAN+rVV10": -0.02, "optB88-vdW": -0.08, "RPBE": -0.05}, {"member": "Mo(110)", "rev-vdW-DF2": -0.39, "r²SCAN+rVV10": -0.42, "optB88-vdW": -0.38, "RPBE": -0.37}, {"member": "Mo(111)", "rev-vdW-DF2": -0.24, "r²SCAN+rVV10": -0.26, "optB88-vdW": -0.24, "RPBE": -0.26}, {"member": "Mo(321)", "rev-vdW-DF2": -0.49, "r²SCAN+rVV10": -0.55, "optB88-vdW": -0.48, "RPBE": -0.38}, {"member": "Mo₃Si(110)", "rev-vdW-DF2": 0.28, "r²SCAN+rVV10": 0.29, "optB88-vdW": 0.33, "RPBE": 0.33}, {"member": "Mo₅Si₃(110)", "rev-vdW-DF2": -0.3, "r²SCAN+rVV10": -0.35, "optB88-vdW": -0.24, "RPBE": -0.28}, {"member": "Ru(0001)", "note": "SiHOH* is 0.13 eV higher in rev-vdW-DF2 in the lowest pose found with no bond past the usual limit.", "rev-vdW-DF2": -0.17, "r²SCAN+rVV10": -0.15, "optB88-vdW": -0.16, "RPBE": -0.15}, {"member": "Ru(10-11)", "rev-vdW-DF2": -0.88, "r²SCAN+rVV10": -0.92, "optB88-vdW": -0.82, "RPBE": -0.82}, {"member": "Ru(10-15)", "rev-vdW-DF2": -1.13, "r²SCAN+rVV10": -1.22, "optB88-vdW": -1.09, "RPBE": -1.14}, {"member": "W(110)", "rev-vdW-DF2": -0.41, "r²SCAN+rVV10": -0.48, "optB88-vdW": -0.4, "RPBE": -0.41}, {"member": "hexagonal MoSi₂(10-11)", "rev-vdW-DF2": -0.26, "r²SCAN+rVV10": -0.36, "optB88-vdW": -0.26, "RPBE": -0.38}, {"member": "tetragonal MoSi₂(110)", "rev-vdW-DF2": 0.16, "r²SCAN+rVV10": 0.22, "optB88-vdW": 0.14, "RPBE": 0.16}, {"member": "tetragonal MoSi₂(112)", "note": "SiOH* moves distant atoms of the slab by up to 0.43 Å, so its energy may include a change of the face itself.", "rev-vdW-DF2": -0.15, "r²SCAN+rVV10": -0.23, "optB88-vdW": -0.06, "RPBE": -0.2}, {"member": "tetragonal WSi₂(112)", "rev-vdW-DF2": -0.13, "r²SCAN+rVV10": -0.22, "optB88-vdW": -0.04, "RPBE": -0.18}], "agreement": {"margin": 0.05, "all methods but RPBE": {"on_each_member's_sign": {"agree": 12, "disagree": 0, "too_close_to_tell": 2}, "on_each_pair's_order": {"agree": 80, "disagree": 2, "too_close_to_tell": 9}}, "all methods": {"on_each_member's_sign": {"agree": 12, "disagree": 0, "too_close_to_tell": 2}, "on_each_pair's_order": {"agree": 75, "disagree": 2, "too_close_to_tell": 14}}, "r²SCAN+rVV10 against rev-vdW-DF2": {"on_each_member's_sign": {"agree": 13, "disagree": 0, "too_close_to_tell": 1}, "on_each_pair's_order": {"agree": 83, "disagree": 0, "too_close_to_tell": 8}, "mean_difference": -0.035, "mean_absolute_difference_as_percent_of_the_mean_size": 15.2, "mean_absolute_difference_in_changes_between_members_as_percent_of_their_mean_size": 15.1}, "optB88-vdW against rev-vdW-DF2": {"on_each_member's_sign": {"agree": 13, "disagree": 0, "too_close_to_tell": 1}, "on_each_pair's_order": {"agree": 82, "disagree": 0, "too_close_to_tell": 9}, "mean_difference": 0.0286, "mean_absolute_difference_as_percent_of_the_mean_size": 9.1, "mean_absolute_difference_in_changes_between_members_as_percent_of_their_mean_size": 10.2}, "RPBE against rev-vdW-DF2": {"on_each_member's_sign": {"agree": 13, "disagree": 0, "too_close_to_tell": 1}, "on_each_pair's_order": {"agree": 79, "disagree": 0, "too_close_to_tell": 12}, "mean_difference": 0.00357, "mean_absolute_difference_as_percent_of_the_mean_size": 10.9, "mean_absolute_difference_in_changes_between_members_as_percent_of_their_mean_size": 15.1}}}, {"quantity": "the barrier, as the rise from the reactants to the highest of them, the top and the products, in eV", "methods_and_checks": ["Plane-wave PAW DFT. rev-vdW-DF2 made the structures and vibrations, from starts that learned potentials proposed, and r²SCAN+rVV10, optB88-vdW and RPBE are single points on those structures. optB88-vdW is close kin to rev-vdW-DF2, so their agreement shows little, and RPBE has no dispersion, so it binds large fragments too weakly. A star marks what is adsorbed. Each fragment is alone in its cell on a clean face, where a film that grows is crowded and rough. Energies are electronic, with no zero-point energy unless they say so. Against 15 barriers of small molecules on Ru, Rh, Ir and NiAl, derived from measurements (three are those of functionals that match molecular beams, one of them RPBE), the mean absolute error was 0.41 eV (46% of the mean size) in rev-vdW-DF2, 0.50 (55%) in r²SCAN+rVV10, 0.35 (39%) in optB88-vdW and 0.16 (18%) in RPBE. On average rev-vdW-DF2 put the 7 from the gas 0.56 eV (77%) too low, the 5 splittings on the surface 0.29 eV (31%) too low and the 3 recombinations 0.28 eV (22%) too high. In rev-vdW-DF2, 29 differences between them of over 0.2 eV (0.87 on average) were 58% off, and 86% had the right sign. So rev-vdW-DF2 missed our pass mark (0.2 eV and 25%, with differences under 50% off and 85% right in sign). RPBE met it. Trends between faces are barely tested. No measured case had a halogen, a precursor or a large ligand, or was on Mo or a silicide."]}]}